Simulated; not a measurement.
{"formula": "Co7Zn", "space_group": "Fm-3m", "property": "magnetocrystalline anisotropy and orbital moments", "method": {"name": "r²SCAN with spin–orbit coupling, by second variation with a local stand-in for r²SCAN's exchange–correlation kernel in the spins' response", "program": "dft", "known_error": "We haven't tested its orbital moments against measurements."}, "notes": ["Orbital moments are means over a site's atoms, within atomic spheres, in second variation, and positive where parallel to the atom's spin.", "The finest k-mesh has 432 points, with 61 empty bands and a smearing of 0.1 eV.", "An element's sites are numbered as they come in the structure.", "The remaining notes are on the crystal's structure and ground state.", "r²SCAN puts the magnetic metals Cr, Fe and Co too low in energy beside many of their compounds, so one that has been made can seem unstable, most of all where that element is among its competing phases.", "r²SCAN can give a metal moments that are too large, or that the real one lacks, and can choose the wrong order."], "values": {"anisotropy_constant_MJ_per_m3": null, "spin_magnetisation_T": 1.65, "orbital_moments_μB": {"spins along a": {"Co1": 0.07, "Co2": 0.071}}}, "structure": {"cell": {"a": 7.093}, "sites": [["Co", "4a", 0, 0, 0], ["Co", "24d", 0, 0.25, 0.25], ["Zn", "4b", 0.5, 0.5, 0.5]], "relaxed_in": "r²SCAN", "starting_structure": "a calculated one from the Alexandria database"}, "ground_state": {"method": "r²SCAN", "program": "dft", "energy_above_hull_meV_per_atom": 69, "magnetic_order": "ferromagnetic"}, "notes_on_the_results": {"notes": ["Spin–orbit coupling is added to the collinear state by second variation. In r²SCAN the spin moments within atomic spheres are Co1 2.02, Co2 1.89, Zn −0.04 μB.", "The crystal and its order are cubic, so to second order in the coupling no direction is favoured. The fourth-order constant that is left isn't calculated. In a metal it is usually some hundredths of a MJ/m³, but can be much more where an atom has a large orbital moment."]}, "run_times": {"this_property": ["r²SCAN single point with force-theorem magnetic anisotropy (8 atoms, 432 k-points, spin-polarised): 53 s on 4 vCPUs (Intel Xeon)."]}}